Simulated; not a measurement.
{"material": "amorphous SiO₂/largely crystalline HfO₂ with an oxide layer of 50% Dy and 50% Li", "family": "dipole layers between amorphous silica and largely crystalline hafnia", "design": {"dopant": "Li", "codopant": "Dy", "share": 50}, "added_cations_1e14_per_cm2": {"Dy": 3.63, "Li": 3.63}, "method": "Learned potentials made this structure. NEP89 quenched the two films, and PET-MAD relaxed them, and then, with every mass set to 25 u, melted the middle of the stack at 5000 K, held it at 3200 K for 4.5 ps, cooled it to 1400 K in 9 ps and then to 100 K, and relaxed it. r²SCAN in our DFT code at 500 eV (PAW, Γ point, dipole correction) then relaxed it for up to 12 steps, towards 0.12 eV/Å. Atoms tagged 0 stayed where the potentials put them, and those tagged 2 moved as one body. The undoped stacks' and crystalline oxides' values were calculated beforehand in our DFT code, with the same PAW files. A threshold shift is the vacuum step of a blank, which is the same stack with a layer of HfO₂, less this stack's. The learned potential is poor for open 4f shells, so it melted Y in place of Dy, and only the DFT relaxation tells the two apart. There Dy is trivalent, with its 4f electrons held in the core, so their levels are left out of the gap.", "check_against_measurements": "This method missed its check: for six elements, differences between mean shifts were 0.32 V off, where 0.25 was allowed and predicting no change gives 0.44. That supports a large change's direction, and not its size. The other quantities are unchecked. Measured with Dy alone, in other stacks: about −0.25 V from a 1 nm cap, of which an unknown share reached the interface (Van Elshocht et al., Journal of Vacuum Science and Technology B 27, 209, 2009). No measured shift was compared for Li.", "limits": "There is no silicon channel, gate metal or fixed charge, and the layer was put at the interface by hand. The potentials have no explicit long-range electrostatics. PET-MAD's energies favour large dipoles more than r²SCAN's do, so it probably exaggerates differences between layers. The slab's free faces can set its gap. The melt's height is fixed by an assumed volume for each oxide, which the added thickness mostly repeats.", "note": "This is one small glass. Its step scatters from glass to glass by 0.6 to 1.2 V, depending on the layer, so only the mean of many is a prediction. A state's shares are as our DFT code divides it among the atoms, and another division would give other shares.", "caution": "Some of these results are doubtful; see the notes after them.", "zero_of_the_shifts": "The blank only adds HfO₂ to HfO₂, which should shift nothing, yet its vacuum step lies 0.26 ± 0.05 V from that of the stack with no layer, for an unknown cause. So the zero of these shifts is unsure by about that much, and those from the blank were mostly more negative than the measured ones.", "threshold_shift_of_all_cells_V": {"mean": -0.614, "standard_error": 0.071, "cells": 128, "mean_from_the_stack_with_no_layer": -0.349}, "r2SCAN": {"vacuum_step_hafnia_less_silica_eV": -0.716, "slab_gap_eV": 4.145, "highest_filled_state_shares": {"O": 0.95, "Si": 0.0, "Hf": 0.04, "Li": 0.0, "Dy": 0.0}, "lowest_empty_state_shares": {"O": 0.58, "Si": 0.06, "Hf": 0.1, "Li": 0.04, "Dy": 0.23}, "threshold_shift_V": -0.924, "largest_force_left_eV_per_angstrom": 0.085, "dopants": {"Dy": {"effective_coordination_number": 4.36, "oxygen_bond_angstrom": 2.207, "share_of_its_oxygens_on_Si": 0.53, "share_of_its_oxygens_on_Hf": 0.59}, "Li": {"effective_coordination_number": 2.83, "oxygen_bond_angstrom": 1.946, "share_of_its_oxygens_on_Si": 0.8, "share_of_its_oxygens_on_Hf": 0.3}}, "Si_O_Si_bridges": 40, "oxygens_on_one_Si": 16, "O_O_bonds": 0}, "HSE06_on_that_structure": {"vacuum_step_hafnia_less_silica_eV": -0.784, "slab_gap_eV": 5.178}, "structure_from_the_learned_potentials": {"cell_angstrom": [10.5, 10.5, 28.0], "elements": "O O Si O Si O Si O O O O Si O Si O O Si O O O O O O Si O O O O Si O O O Si Si Si O O Si O O Si O Si O O Si Si O O Si O Si Si O Si Si O O O O O O O O O O O Si O O Si Si O O Hf Hf O O O Hf Hf O O O O Hf Hf O Hf O Hf Hf O O O O O O O Hf Hf O O O O O O O O O Hf Hf O O O Hf Hf O O Hf O Hf O O O O Hf O Hf Hf O Hf Hf O O O O O Hf O Hf O O O Li O O O O Dy O O Li Dy Dy O Dy Li O Li", "tags": "0000110011101101010100000011000010000101101100111010111101000110010010101112212211121221222121112122111121111221121212222122211122211222121212211111111111111111", "positions_angstrom": [[2.664, 7.051, 7.339], [5.564, 3.476, 7.811], [6.219, 0.589, 6.841], [2.446, 10.055, 8.751], [9.21, 0.429, 13.005], [6.925, 10.341, 10.1], [6.163, 3.412, 6.31], [1.375, 8.033, 5.306], [5.689, 5.792, 14.534], [6.741, 6.638, 9.984], [6.15, 2.965, 14.346], [8.824, 4.387, 7.128], [4.887, 6.165, 12.056], [4.429, 6.326, 13.66], [7.292, 1.156, 7.953], [9.025, 1.41, 9.749], [5.41, 6.345, 5.817], [4.146, 7.024, 9.75], [6.736, 7.254, 5.507], [1.043, 5.346, 10.624], [0.376, 8.959, 7.558], [8.032, 5.595, 7.808], [9.531, 3.603, 8.368], [0.558, 3.048, 8.39], [3.46, 4.846, 8.389], [6.916, 9.828, 6.106], [8.76, 1.615, 14.021], [6.838, 2.477, 10.398], [0.179, 8.973, 5.96], [4.008, 6.889, 5.123], [3.392, 2.081, 8.411], [5.607, 4.732, 5.493], [10.434, 1.167, 10.378], [7.649, 8.38, 6.298], [3.836, 6.4, 8.266], [9.908, 4.815, 5.988], [5.872, 1.86, 5.844], [0.261, 6.754, 10.683], [5.21, 6.528, 7.415], [8.189, 4.783, 14.046], [0.747, 10.434, 17.956], [7.77, 8.082, 7.909], [5.428, 7.125, 10.805], [9.352, 6.801, 9.764], [9.162, 8.438, 5.661], [3.307, 0.58, 7.788], [7.995, 6.799, 8.906], [10.406, 7.168, 12.2], [0.338, 10.183, 10.006], [0.934, 4.253, 5.882], [10.278, 1.148, 12.007], [4.21, 3.451, 8.674], [7.454, 1.282, 9.543], [5.404, 0.649, 12.159], [1.102, 9.183, 8.995], [6.402, 10.054, 11.591], [0.987, 2.714, 5.261], [4.293, 3.552, 10.319], [1.383, 4.032, 7.412], [1.86, 5.415, 5.249], [4.829, 0.07, 7.537], [0.838, 2.509, 9.958], [1.238, 7.832, 9.848], [2.594, 0.757, 6.333], [7.766, 3.491, 6.329], [5.883, 10.154, 15.259], [0.278, 0.039, 5.453], [2.464, 6.873, 5.719], [5.769, 8.543, 11.533], [0.528, 1.597, 7.642], [7.264, 5.768, 14.952], [1.073, 1.298, 6.112], [4.616, 5.077, 17.283], [1.549, 5.167, 17.231], [8.049, 3.045, 15.205], [2.397, 8.715, 22.457], [0.927, 8.718, 21.063], [4.797, 1.685, 17.113], [8.898, 8.726, 20.856], [2.399, 1.713, 22.456], [8.771, 8.676, 18.673], [2.295, 3.201, 18.729], [7.452, 0.246, 19.006], [1.252, 10.466, 22.877], [7.71, 1.901, 16.874], [2.398, 5.211, 22.454], [10.315, 3.464, 21.341], [7.255, 3.794, 18.98], [7.652, 5.216, 22.441], [3.696, 6.964, 22.826], [5.061, 6.965, 21.351], [3.709, 1.736, 18.808], [3.695, 10.464, 22.832], [10.169, 10.493, 19.184], [10.11, 3.584, 15.802], [4.049, 7.839, 14.021], [8.898, 1.715, 20.859], [7.228, 4.977, 16.401], [0.93, 5.214, 21.058], [5.059, 10.465, 21.353], [3.271, 5.125, 18.774], [7.531, 7.111, 18.557], [4.806, 10.482, 19.208], [2.376, 6.985, 18.851], [3.644, 8.719, 20.871], [7.916, 7.208, 14.741], [10.221, 7.272, 18.875], [4.684, 3.481, 19.316], [0.977, 3.496, 13.446], [6.174, 8.716, 21.057], [5.062, 3.464, 21.35], [0.696, 3.291, 17.502], [2.341, 3.125, 15.763], [6.176, 1.713, 21.064], [0.641, 1.261, 16.989], [10.317, 6.965, 21.339], [3.674, 8.591, 18.661], [8.949, 6.968, 22.809], [6.505, 10.463, 22.875], [7.651, 8.716, 22.442], [8.902, 5.217, 20.856], [3.994, 9.299, 15.378], [1.251, 3.465, 22.877], [8.947, 10.468, 22.819], [3.648, 1.712, 20.87], [9.993, 3.168, 19.031], [1.399, 4.767, 14.855], [7.897, 9.391, 16.964], [7.653, 1.714, 22.447], [10.313, 10.468, 21.344], [3.696, 3.461, 22.826], [6.23, 0.105, 17.401], [8.219, 2.137, 18.893], [6.176, 5.216, 21.056], [6.506, 3.469, 22.872], [1.254, 6.962, 22.872], [4.878, 6.777, 19.219], [8.946, 3.467, 22.812], [1.034, 7.23, 17.242], [3.648, 5.211, 20.87], [6.463, 5.497, 18.372], [0.93, 1.716, 21.062], [6.507, 6.967, 22.87], [5.026, 8.953, 17.236], [0.489, 8.135, 13.706], [2.304, 10.407, 18.504], [9.978, 9.906, 13.986], [2.71, 8.313, 16.743], [0.156, 9.14, 17.159], [7.852, 9.287, 14.892], [7.84, 10.114, 12.53], [2.734, 0.167, 14.797], [2.899, 5.043, 10.521], [5.547, 2.759, 11.962], [1.111, 1.529, 14.702], [3.298, 5.224, 14.099], [4.579, 3.518, 15.747], [0.699, 3.854, 11.634], [0.636, 6.636, 15.239], [9.301, 6.31, 13.442]]}, "structure_after_r2SCAN": {"cell_angstrom": [10.5, 10.5, 28.0], "elements": "O O Si O Si O Si O O O O Si O Si O O Si O O O O O O Si O O O O Si O O O Si Si Si O O Si O O Si O Si O O Si Si O O Si O Si Si O Si Si O O O O O O O O O O O Si O O Si Si O O Hf Hf O O O Hf Hf O O O O Hf Hf O Hf O Hf Hf O O O O O O O Hf Hf O O O O O O O O O Hf Hf O O O Hf Hf O O Hf O Hf O O O O Hf O Hf Hf O Hf Hf O O O O O Hf O Hf O O O Li O O O O Dy O O Li Dy Dy O Dy Li O Li", "tags": "0000110011101101010100000011000010000101101100111010111101000110010010101112212211121221222121112122111121111221121212222122211122211222121212211111111111111111", "positions_angstrom": [[2.664, 7.051, 7.339], [5.564, 3.476, 7.811], [6.219, 0.589, 6.841], [2.446, 10.055, 8.751], [9.096, 0.413, 12.865], [6.798, 10.293, 9.962], [6.163, 3.412, 6.31], [1.375, 8.033, 5.306], [5.48, 5.852, 14.411], [6.738, 6.621, 9.952], [5.981, 2.966, 14.114], [8.824, 4.387, 7.128], [4.836, 6.105, 11.915], [4.26, 6.318, 13.456], [7.292, 1.156, 7.953], [9.031, 1.255, 9.724], [5.41, 6.345, 5.817], [4.139, 7.1, 9.694], [6.736, 7.254, 5.507], [1.016, 5.267, 10.392], [0.376, 8.959, 7.558], [8.032, 5.595, 7.808], [9.531, 3.603, 8.368], [0.558, 3.048, 8.39], [3.46, 4.846, 8.389], [6.916, 9.828, 6.106], [8.657, 1.646, 13.806], [6.913, 2.418, 10.43], [0.179, 8.973, 5.96], [4.008, 6.889, 5.123], [3.392, 2.081, 8.411], [5.607, 4.732, 5.493], [10.454, 1.103, 10.348], [7.649, 8.38, 6.298], [3.836, 6.4, 8.266], [9.908, 4.815, 5.988], [5.872, 1.86, 5.844], [0.28, 6.689, 10.561], [5.21, 6.528, 7.415], [7.935, 4.79, 13.733], [0.477, 10.492, 17.588], [7.77, 8.082, 7.909], [5.409, 7.108, 10.74], [9.357, 6.823, 9.704], [9.162, 8.438, 5.661], [3.307, 0.58, 7.788], [7.987, 6.8, 8.888], [10.448, 7.033, 12.094], [0.382, 10.113, 10.039], [0.934, 4.253, 5.882], [10.286, 1.104, 11.976], [4.21, 3.451, 8.674], [7.453, 1.223, 9.532], [5.228, 0.596, 11.984], [1.127, 9.15, 8.982], [6.273, 10.037, 11.454], [0.987, 2.714, 5.261], [4.283, 3.548, 10.301], [1.383, 4.032, 7.412], [1.86, 5.415, 5.249], [4.829, 0.07, 7.537], [0.82, 2.468, 9.94], [1.28, 7.776, 9.783], [2.594, 0.757, 6.333], [7.766, 3.491, 6.329], [5.668, 10.154, 14.902], [0.278, 0.039, 5.453], [2.464, 6.873, 5.719], [5.74, 8.5, 11.504], [0.528, 1.597, 7.642], [7.078, 5.761, 14.71], [1.073, 1.298, 6.112], [4.395, 5.134, 16.946], [1.338, 5.21, 16.898], [7.89, 3.078, 14.95], [2.125, 8.773, 22.082], [0.654, 8.776, 20.688], [4.562, 1.739, 16.759], [8.625, 8.784, 20.481], [2.126, 1.771, 22.081], [8.488, 8.687, 18.344], [2.05, 3.247, 18.386], [7.163, 0.265, 18.682], [0.979, 10.524, 22.502], [7.478, 1.891, 16.542], [2.126, 5.269, 22.079], [10.042, 3.522, 20.966], [7.01, 3.762, 18.66], [7.379, 5.274, 22.066], [3.424, 7.022, 22.452], [4.788, 7.023, 20.976], [3.454, 1.786, 18.439], [3.422, 10.522, 22.457], [9.887, 10.585, 18.803], [9.906, 3.666, 15.464], [3.8, 7.825, 13.718], [8.625, 1.773, 20.484], [7.075, 4.951, 16.145], [0.657, 5.272, 20.683], [4.786, 10.523, 20.978], [3.014, 5.188, 18.41], [7.265, 7.119, 18.234], [4.532, 10.535, 18.836], [2.117, 7.05, 18.497], [3.371, 8.777, 20.496], [7.772, 7.18, 14.511], [9.958, 7.313, 18.532], [4.439, 3.549, 18.935], [0.826, 3.53, 13.153], [5.901, 8.774, 20.682], [4.79, 3.522, 20.976], [0.463, 3.334, 17.169], [2.126, 3.156, 15.464], [5.903, 1.771, 20.689], [0.386, 1.314, 16.613], [10.044, 7.024, 20.964], [3.421, 8.646, 18.291], [8.676, 7.026, 22.434], [6.233, 10.521, 22.5], [7.378, 8.775, 22.068], [8.629, 5.275, 20.481], [3.77, 9.331, 15.022], [0.978, 3.523, 22.502], [8.674, 10.526, 22.444], [3.375, 1.77, 20.495], [9.745, 3.22, 18.671], [1.206, 4.807, 14.557], [7.64, 9.418, 16.661], [7.38, 1.772, 22.072], [10.04, 10.526, 20.969], [3.423, 3.519, 22.452], [5.976, 0.151, 17.056], [7.995, 2.129, 18.542], [5.903, 5.274, 20.682], [6.234, 3.527, 22.497], [0.981, 7.021, 22.497], [4.614, 6.826, 18.854], [8.674, 3.525, 22.437], [0.784, 7.282, 16.912], [3.375, 5.269, 20.495], [6.213, 5.485, 18.098], [0.657, 1.774, 20.687], [6.235, 7.025, 22.495], [4.779, 8.997, 16.875], [0.373, 8.135, 13.544], [2.031, 10.47, 18.138], [9.778, 9.839, 13.834], [2.457, 8.372, 16.38], [-0.092, 9.18, 16.812], [7.634, 9.246, 14.616], [7.723, 10.165, 12.333], [2.556, 0.226, 14.435], [2.865, 4.958, 10.516], [5.494, 2.693, 11.904], [0.923, 1.588, 14.362], [3.136, 5.199, 13.832], [4.357, 3.571, 15.448], [0.494, 3.843, 11.396], [0.389, 6.654, 14.938], [9.19, 6.308, 13.294]]}, "notes_on_the_results": {"known_limit": "Where our DFT code holds a lanthanide's 4f shell in the core, it uses pslibrary's PAW files with an added f projector. That projector was set by agreement with VASP, so a repeat in VASP isn't wholly independent. "}, "run_times": ["melt and quench of 2 cells with the learned potential PET-MAD, 64 runs (160 atoms): 2,082 to 7,195 s each on 4 vCPUs (AMD EPYC, Intel Xeon).", "r²SCAN relaxation in our DFT code, 128 runs (160 atoms): 103 to 866 s each on 16 vCPUs (AMD EPYC, Intel Xeon).", "HSE06 single point in our DFT code, 4 runs (160 atoms): 633 to 886 s each on 16 vCPUs (AMD EPYC, Intel Xeon)."]}